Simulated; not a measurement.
{"formula": "C8N2F4", "space_group": "P2_12_12_1", "property": "orbital make-up of the electronic states", "method": {"name": "r²SCAN+rVV10, with Löwdin's projections of the states", "program": "our DFT code", "known_error": "In our tests on 61 crystals, our DFT code and VASP agreed within 0.05 eV on a centre and 1 point on a share nine times in ten, but another choice of orbitals often changes a share by 10 to 60% of itself, and typically moves a centre by 0.1 eV, or by 0.3 for an early metal's d and 0.7 for a metal's p."}, "notes": ["Our DFT code projects the states on free atoms' orbitals, made orthogonal by Löwdin's method, and our own script averages over energy, so counts and shares are approximate.", "A shell's centre is the mean energy of the middle 80% of its filled states, over all its element's atoms, and its marks are the means around their 10% and 90% points. Its count includes its share of the bonds, so a formally empty shell has one too.", "Energies are from the valence-band top, and states are counted down to −12 eV. A shell may have gaps between its marks, so its centre is a mean and needn't be a level. Weight in a distant band can pull a mark far out, and the centre too.", "The shares of the highest filled and the lowest empty state are means over any states that are degenerate with them. Those within 0.3 eV can differ, since a flatter band nearby can outweigh that state.", "The rest of the states lies in shells that aren't named, such as most elements' outer s, or in no orbital, as between the atoms.", "The remaining notes are on the crystal's structure and ground state.", "In a crystal of molecules, the gap in r²SCAN+rVV10 was typically 35 to 45% narrower than by G₀W₀ in our tests."], "caution": "Some of these results are doubtful; see the notes after them.", "structure": {"cell": {"a": 5.485, "b": 10.417, "c": 12.279}, "sites": [["C", "4a", 0.0894, 0.1189, 0.1252], ["C", "4a", 0.0896, 0.0089, 0.0573], ["C", "4a", 0.0945, 0.4187, 0.4309], ["C", "4a", 0.0931, 0.6341, 0.2978], ["C", "4a", 0.2247, 0.0076, 0.4785], ["C", "4a", 0.225, 0.4577, 0.7861], ["C", "4a", 0.2242, 0.565, 0.8527], ["C", "4a", 0.2253, 0.7877, 0.6147], ["N", "4a", 0.0665, 0.0191, 0.4172], ["N", "4a", 0.067, 0.7151, 0.6063], ["F", "4a", 0.0523, 0.4418, 0.7127], ["F", "4a", 0.0502, 0.6518, 0.8429], ["F", "4a", 0.1009, 0.3155, 0.4931], ["F", "4a", 0.0965, 0.7362, 0.234]], "relaxed_in": "r²SCAN+rVV10", "starting_structure": "a measured one from the Crystallography Open Database"}, "values": {"filled_shells": {"C 2p": {"electrons_per_atom": 2.4, "centre_eV": -5.28, "lower_mark_eV": -10.0, "upper_mark_eV": -0.7}, "N 2p": {"electrons_per_atom": 3.5, "centre_eV": -2.66, "lower_mark_eV": -3.6, "upper_mark_eV": -1.4}, "F 2p": {"electrons_per_atom": 5.2, "centre_eV": -5.82, "lower_mark_eV": -9.1, "upper_mark_eV": -3.0}}, "shares_within_0.3_eV_of_the_valence_band_top_percent": {"C 2p": 67, "F 2p": 19, "N 2p": 13, "the rest": 2}, "shares_within_0.3_eV_of_the_conduction_band_bottom_percent": {"C 2p": 70, "N 2p": 23, "F 2p": 4, "the rest": 3}, "shares_of_the_highest_filled_state_percent": {"C 2p": 68, "F 2p": 19, "N 2p": 12, "the rest": 1}, "shares_of_the_lowest_empty_state_percent": {"C 2p": 72, "N 2p": 22, "F 2p": 3, "the rest": 3}}, "ground_state": {"method": "r²SCAN+rVV10", "program": "our DFT code", "energy_above_hull_meV_per_atom": 406, "magnetic_order": "none"}, "notes_on_the_results": {"notes": ["What a shell has below the lowest energy that is counted, as in the 2s bands of N, O and F, is left out, so its count can be short. That limit may run through a band here, so the marks and centres of C 2p may depend on it.", "The remaining notes are on the crystal's structure and ground state.", "Its volume ends 6% smaller than in the measured structure from which it began. The calculation leaves out thermal and zero-point expansion."]}, "run_times": {"this_property": ["Our DFT code, r²SCAN+rVV10 single point with density of states (56 atoms, 45 k-points, 300-point k-mesh for the density of states): 2.4 min on 16 vCPUs (AMD EPYC)."]}}